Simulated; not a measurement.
{"formula": "C13H9NO3", "space_group": "P-1", "property": "Bader charges", "method": {"name": "r²SCAN+rVV10, with Bader's analysis of an all-electron density by linearised augmented plane waves (LAPW), on the structure that was relaxed by PAW", "program": "dft", "known_error": "We give no figure for the error by LAPW, which is used since the crystal has a C–C bond under 1.3 Å. How the electrons of a short C–C bond, triple or double, are divided between its two carbons is sensitive to the method and the basis, so those carbons' own charges are less sure than an element's mean."}, "notes": ["Sites are numbered by element in the order of the structure's list, and are given only where an element's atoms differ by 0.05 e or more.", "A Bader charge is not an oxidation state: in a salt it's usually smaller, and in an alloy it also counts how the atoms share the space.", "Our own script averages the atoms' charges, and gives any maximum of the density on a bond between two like atoms of a non-metal or metalloid to those atoms.", "The remaining notes are on the crystal's structure and ground state.", "In a crystal of molecules, the gap in r²SCAN+rVV10 was typically 35 to 45% narrower than by G₀W₀ in our tests."], "values": {"mean_charges_e": {"C": 0.31, "H": 0.09, "O": -1.19, "N": -1.24}, "charges_of_unlike_sites_e": {"C1": 2.09, "C2": 0.01, "C3": -0.03, "C4": -0.03, "C5": 0.43, "C6": 0.05, "C7": -0.02, "C8": 0.46, "C9": 1.49, "C10": 0.05, "C11": -0.41, "C12": -0.03, "C13": -0.01, "H1": 0.05, "H2": 0.05, "H3": 0.09, "H4": 0.1, "H5": 0.07, "H6": 0.22, "H7": 0.05, "H8": 0.11, "H9": 0.03, "O1": -1.13, "O2": -1.23, "O3": -1.21}, "mean_basin_volumes_Å3": {"C": 10.2, "H": 6.1, "O": 17.3, "N": 10.7}}, "structure": {"cell": {"a": 6.222, "b": 6.802, "c": 12.019, "alpha": 89.56, "beta": 88.01, "gamma": 79.16}, "sites": [["C", "2i", 0.0381, 0.3199, 0.2193], ["C", "2i", 0.0282, 0.2302, 0.5827], ["C", "2i", 0.0426, 0.7909, 0.3062], ["C", "2i", 0.1061, 0.134, 0.7741], ["C", "2i", 0.1133, 0.6827, 0.6091], ["C", "2i", 0.1352, 0.7003, 0.4982], ["C", "2i", 0.2539, 0.1827, 0.5558], ["C", "2i", 0.291, 0.5563, 0.8927], ["C", "2i", 0.2907, 0.611, 0.6849], ["C", "2i", 0.2878, 0.8788, 0.0166], ["C", "2i", 0.2906, 0.7305, 0.9623], ["C", "2i", 0.3278, 0.0796, 0.7453], ["C", "2i", 0.4005, 0.1072, 0.6365], ["H", "2i", 0.0492, 0.1174, 0.8593], ["H", "2i", 0.2154, 0.7462, 0.2838], ["H", "2i", 0.211, 0.4467, 0.9366], ["H", "2i", 0.3029, 0.6541, 0.4668], ["H", "2i", 0.3134, 0.2094, 0.4725], ["H", "2i", 0.2807, 1.0142, 0.0625], ["H", "2i", 0.4432, 0.0159, 0.8073], ["H", "2i", 0.4586, 0.4839, 0.8697], ["H", "2i", 0.4263, 0.9308, 0.385], ["O", "2i", 0.0812, 0.276, 0.3285], ["O", "2i", 0.1764, 0.298, 0.1456], ["O", "2i", 0.486, 0.5605, 0.6664], ["N", "2i", 0.1829, 0.6112, 0.7884]], "relaxed_in": "r²SCAN+rVV10", "starting_structure": "a measured one from the Crystallography Open Database"}, "ground_state": {"method": "r²SCAN+rVV10", "program": "dft", "energy_above_hull_meV_per_atom": 307, "magnetic_order": "none"}, "notes_on_the_results": {"notes": ["The DFT code warned that the density is so flat near the carbons of a short C–C bond that a maximum could easily appear or vanish there, and that even a small error or strain could then change such an atom's charge by over 1 e.", "The remaining notes are on the crystal's structure and ground state.", "Its volume ends 9% smaller than in the measured structure from which it began. The calculation leaves out thermal and zero-point expansion."]}, "run_times": {"this_property": ["r²SCAN+rVV10 all-electron LAPW single point with Bader charges (52 atoms, 80 k-points): 6.0 min on 16 vCPUs (Intel Xeon)."]}}